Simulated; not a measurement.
{"formula": "ScSbSe3", "space_group": "P2_1/m", "property": "one free layer's structure and bands, and the energy to peel it off the crystal", "method": {"name": "r²SCAN+rVV10, with HSE06 for the gap that is marked so", "program": "dft", "known_error": "In our tests its exfoliation energies lay within the wide scatter of measurements for three crystals and 35% under the one measurement for a fourth, the gaps of 11 monolayers were on average a fifth narrower than tunnelling spectra give on a substrate (which itself narrows them), and the ionisation energies of three dichalcogenides were within 0.15 eV of the usual values on a substrate, so that with the narrow gaps their affinities came out 0.4 to 0.6 eV too large, while wide-gap BN's ionisation energy was 1.5 eV too small. Those tests were all without HSE06."}, "notes": ["X lies along the layer's a, and Y along its b.", "The layer's other figures leave out spin–orbit coupling.", "The shortest contact between the crystal's layers is Se–Se.", "The layer was relaxed with about 14 Å of vacuum between its images, keeping its symmetry, and wasn't tested for distortions or unstable vibrations. Its cell is converged to about 0.3% by its stress, with any steps made between relaxations in fixed cells.", "The space group and the ground state are the bulk crystal's, as are the sizes of the errors in the later notes, though their warnings about the method hold for the layer too.", "The remaining notes are on the crystal's structure and ground state.", "Without spin–orbit coupling, a narrow gap in r²SCAN+rVV10 of a compound of Sb, Te, Hg or Tl can be too wide as well as too narrow."], "caution": "Some of these results are doubtful; see the notes after them.", "structure": {"free_layer": {"layer_group_in_its_standard_setting": "p2_1/m11", "cell": {"a": 3.887, "b": 6.994, "gamma": 90.0}, "columns": ["element", "x", "y", "height_Å"], "atoms": [["Sc", 0.75, 0.069, -1.675], ["Sc", 0.25, 0.931, 1.675], ["Sb", 0.25, 0.5805, -1.963], ["Sb", 0.75, 0.4195, 1.963], ["Se", 0.75, 0.3962, -3.309], ["Se", 0.25, 0.9132, -3.21], ["Se", 0.25, 0.2237, -0.088], ["Se", 0.75, 0.7763, 0.088], ["Se", 0.75, 0.0868, 3.21], ["Se", 0.25, 0.6038, 3.309]], "relaxed_in": "r²SCAN+rVV10"}, "bulk_crystal": {"cell": {"a": 7.007, "b": 3.888, "c": 9.657, "beta": 89.95}, "sites": [["Sc", "2e", 0.0687, 0.25, 0.3262], ["Sb", "2e", 0.4195, 0.25, 0.7017], ["Se", "2e", 0.0876, 0.25, 0.8322], ["Se", "2e", 0.3969, 0.25, 0.1588], ["Se", "2e", 0.7771, 0.25, 0.5095]], "relaxed_in": "r²SCAN+rVV10", "starting_structure": "a calculated one from the Alexandria database"}}, "values": {"exfoliation_energy_meV_per_Å2": 16.4, "exfoliation_energy_meV_per_atom": 45, "exfoliation_energy_from_a_better_stacking_meV_per_Å2": 17.2, "layer_band_gap_eV": 0.95, "layer_gap_is_direct": false, "layer_least_direct_gap_eV": 1.28, "layer_valence_top_at": "Y", "layer_conduction_bottom_at": "Γ", "layer_band_gap_hse06_eV": 1.29, "layer_band_gap_with_spin_orbit_eV": 0.91, "layer_ionisation_energy_eV": 5.56, "layer_electron_affinity_eV": 4.6, "layer_magnetic_order": "none", "layer_thickness_between_outermost_nuclei_Å": 6.62, "layer_strain_when_freed_percent": {"least": -0.2, "greatest": 0.0}, "layer_spacing_in_the_crystal_Å": 9.66, "shortest_contact_between_layers_Å": 3.83}, "ground_state": {"method": "r²SCAN+rVV10", "program": "dft", "energy_above_hull_meV_per_atom": 27, "magnetic_order": "none"}, "notes_on_the_results": {"notes": ["By an estimate from runs of rigid layers, the crystal would gain 0.9 meV/Å² by sliding its layers to another stacking.", "Where the edges lie is less sure than the gap, since other valleys may come close.", "In HSE06, by the DFT code, at the same positions and without spin–orbit coupling, the layer's gap is 1.29 eV, indirect by 0.42 eV. The crystal's gap in HSE06 is 1.13 eV.", "In the DFT code's r²SCAN+rVV10, the layer's gap is 0.91 eV with spin–orbit coupling and 0.95 eV without."]}, "run_times": {"this_property": ["r²SCAN+rVV10 single point, 9 runs (10 atoms, 160 k-points): 6 to 19 s each on 16 vCPUs, summing to 1.9 min.", "r²SCAN+rVV10 single point, 3 runs (10 atoms, cell with vacuum): from 22 s to 49 s (both of those: 24 k-points) on 4 vCPUs, summing to 1.8 min.", "r²SCAN+rVV10 relaxation in a fixed cell, 4 runs (10 atoms, 40 k-points, cell with vacuum): from 21 s (3 steps) to 67 s (5 steps) on 16 vCPUs, summing to 2.6 min.", "r²SCAN+rVV10 single point with band energies, 4 runs (10 atoms, 24 k-points, cell with vacuum): from 15 s (bands at 77 k-points) to 23 s (bands at 47 k-points) on 16 vCPUs, summing to 76 s.", "r²SCAN+rVV10 single point with band energies, 2 runs (10 atoms, 24 k-points, bands at 10 k-points, cell with vacuum): 60 to 65 s each on 4 vCPUs (Intel Xeon).", "HSE06 single point with band energies (10 atoms, 30 k-points, bands at 4 k-points): 2.0 min on 32 vCPUs (AMD EPYC).", "HSE06 single point with band energies (10 atoms, 72 k-points, bands at 2 k-points): 3.7 min on 16 vCPUs (AMD EPYC).", "r²SCAN+rVV10+SOC single point with band energies (10 atoms, 24 k-points, bands at 14 k-points, cell with vacuum): 2.0 min on 16 vCPUs (Intel Xeon).", "Together these used 4.4 vCPU-hours."]}}